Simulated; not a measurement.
{"formula": "Pd3Pt2In4", "space_group": "C2/m", "property": "Bader charges", "method": {"name": "r²SCAN, with Bader's analysis of the density", "program": "our DFT code", "known_error": "In our tests on over 100 crystals, our DFT code's and VASP's mean charges of an element differed by 0.01 e in the median, and by about 0.3 e at most, in perchlorates, where our DFT code's match a calculation with all the electrons."}, "notes": ["Sites are numbered by element in the order of the structure's list, and are given only where an element's atoms differ by 0.05 e or more.", "A Bader charge is not an oxidation state: in a salt it's usually smaller, and in an alloy it also counts how the atoms share the space.", "Our own script averages the atoms' charges, and gives any maximum of the density on a bond between two like atoms of a non-metal or metalloid to those atoms.", "Electrons between the atoms, as in an electride, count as an atom's unless the density has a maximum there.", "The values leave out spin–orbit coupling."], "values": {"mean_charges_e": {"Pd": -0.4, "Pt": -0.91, "In": 0.75}, "charges_of_unlike_sites_e": {"In1": 0.71, "In2": 0.79}, "mean_basin_volumes_Å3": {"Pd": 17.6, "Pt": 20.9, "In": 15.3}}, "structure": {"cell": {"a": 8.712, "b": 4.167, "c": 8.765, "beta": 101.78}, "sites": [["Pd", "2a", 0, 0, 0], ["Pd", "4i", 0.3394, 0, 0.4313], ["Pt", "4i", 0.3286, 0, 0.7912], ["In", "4i", 0.0246, 0, 0.3421], ["In", "4i", 0.3404, 0, 0.1154]], "relaxed_in": "r²SCAN", "starting_structure": "a calculated one from the Alexandria database"}, "ground_state": {"method": "r²SCAN", "program": "our DFT code", "energy_above_hull_meV_per_atom": 87, "magnetic_order": "none"}, "run_times": {"this_property": ["Our DFT code, r²SCAN single point with Bader charges (9 atoms, 576 k-points): 16 s on 16 vCPUs (Intel Xeon)."]}}